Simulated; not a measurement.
{"formula": "KTlSn", "space_group": "C2/m", "property": "relaxed structure and formation energy", "method": {"name": "r²SCAN", "program": "our DFT code", "known_error": "On alloys and other crystals with few anions or none in our tests, it missed measured formation enthalpies by 0.05 eV per atom and volumes by 1.5% on average. Its competing phases and elements may have used any of our builds. Put on one zero, their energies agreed within 0.13 meV per atom in nine of ten, but about one magnetic run in fifty ended in another state."}, "notes": ["A learned potential took the relaxation's first steps, and DFT finished it. No distortion of lower symmetry was looked for, except any that an order of spins or orbitals brings, so the crystal may be unstable against one.", "The values with spin–orbit coupling rest on a further run, with no atom moved. All the others leave it out. In our tests on six compounds, our DFT code and VASP differed by 0.01 eV per atom on average in the coupling's effect on the formation energy.", "The hull is built from a list of measured and predicted phases of these elements, in the same method. Most of those were relaxed by a learned potential and then loosely by DFT, which in a few left the potential's cell as it was.", "Without spin–orbit coupling, which lowers free atoms of Tl, Pb, Bi and Po, the cohesive energy is too high.", "The states at the Fermi level are averaged over about 0.1 eV.", "The formation energy is relative to bcc K, hcp Tl and grey Sn.", "r²SCAN puts grey tin, the reference for Sn, about 0.1 eV per atom too far below white tin, the metal (against the real difference in Mehl et al., arXiv:2010.07168). So a metal's formation energy can be about 0.1 eV too high for each Sn atom, as our fit to measured intermetallics also finds, with a wide scatter. That changes its energy above the hull only where elemental Sn is a competing phase."], "caution": "Some of these results are doubtful; see the notes after them.", "structure": {"cell": {"a": 12.214, "b": 5.307, "c": 8.684, "beta": 134.91}, "sites": [["K", "4i", 0.0643, 0, 0.3153], ["Tl", "4i", 0.3386, 0, 0.2564], ["Sn", "4i", 0.3453, 0, 0.9115]], "relaxed_in": "r²SCAN", "before_relaxation": {"source": "a guess, made by putting other elements into another crystal's structure, and relaxing or resizing it with learned potentials", "space_group": "C2/m", "cell": {"a": 12.2, "b": 5.25, "c": 8.635, "beta": 134.36}, "sites": [["K", "4i", 0.0652, 0, 0.3167], ["Tl", "4i", 0.3394, 0, 0.2598], ["Sn", "4i", 0.3452, 0, 0.912]]}}, "values": {"formation_energy_eV_per_atom": -0.247, "energy_above_hull_meV_per_atom": 3, "cohesive_energy_eV_per_atom": 2.31, "band_gap_eV": 0.0, "states_at_fermi_level_per_eV_per_atom": 0.2, "unenhanced_sommerfeld_coefficient_mJ_per_K2_per_mol_of_atoms": 0.47, "density_g_per_cm3": 6.03, "volume_Å3_per_atom": 33.22, "magnetic_order": "none", "formation_energy_with_spin_orbit_eV_per_atom": -0.264, "band_gap_with_spin_orbit_eV": 0.0, "states_at_fermi_level_with_spin_orbit_per_eV_per_atom": 0.19, "dimensions_of_bonding": 3, "is_polar": false, "nearest_neighbours_Å": {"Sn–Sn": 2.91, "Tl–Sn": 3.05, "K–Tl": 3.59}, "neighbours": {"K": "6 Tl at 3.59 to 4.01 Å, 6 Sn at 3.64 to 3.90 Å and 2 K at 4.17 Å", "Tl": "3 Sn (1 at 3.05 and 2 at 3.10 Å), 1 Tl at 3.14 Å and 6 K at 3.59 to 4.01 Å", "Sn": "1 Sn at 2.91 Å, 3 Tl (1 at 3.05 and 2 at 3.10 Å) and 6 K at 3.64 to 3.90 Å"}, "lowest_mixture_of_other_formulas": [{"formula": "KSn", "space_group": "I4_1/acd", "share_of_atoms": 0.667, "formation_energy_eV_per_atom": -0.374, "structure_is_from": "the Materials Project"}, {"formula": "Tl", "share_of_atoms": 0.333}], "energy_above_that_mixture_meV_per_atom": 3}, "notes_on_the_results": {"notes": ["Learned potentials relaxed some other structures of this formula and put them higher, and DFT didn't calculate them, so one may still be lower. The nearest is in space group P4/nmm, and is estimated to lie about 25 meV per atom higher.", "The relaxed crystal is itself among the listed phases, one built by analogy with a form of KTlBi.", "No moments survive from a start with parallel spins.", "Its electrons could fill whole bands, but these overlap the next by at least 1.07 eV."]}, "run_times": {"relaxation_and_ground_state": ["The learned potential PET-MAD, first guess at the structure, which DFT may not use (6 atoms): 14 s on 4 vCPUs (AMD EPYC).", "Our DFT code, r²SCAN single point, 4 runs (6 atoms): from 9 s (160 k-points, light settings) to 37 s (160 k-points, spin-polarised, light settings) on 4 vCPUs (Intel Xeon), summing to 83 s.", "Our DFT code, r²SCAN relaxation (6 atoms, 180 k-points, 5 steps): 11 s on 16 vCPUs (Intel Xeon).", "Our DFT code, r²SCAN single point with band energies (6 atoms, 256 k-points, bands at 362 k-points): 17 s on 16 vCPUs (Intel Xeon).", "Our DFT code, r²SCAN single point with density of states (6 atoms, 135 k-points, 1,080-point k-mesh for the density of states): 11 s on 16 vCPUs (Intel Xeon).", "Our DFT code, r²SCAN+SOC single point with density of states (6 atoms, 135 k-points, 1,080-point k-mesh for the density of states): 41 s on 16 vCPUs (Intel Xeon).", "Together these used 28 vCPU-minutes."]}}